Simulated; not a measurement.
{"formula": "RhBr2Cl", "space_group": "Fddd", "property": "spin–orbit splittings at the band edges", "method": {"name": "r²SCAN with spin–orbit coupling", "program": "dft", "known_error": "In our tests on 11 semiconductors with no atom heavier than tellurium, r²SCAN's split-off energies were typically 5% under the measured ones (in Carrier and Wei, arXiv:cond-mat/0403409), while its gaps are usually too narrow, and its spin splittings have had only one test against measurement (Sakano et al., arXiv:1205.3005)."}, "notes": ["The bands, and so the gap, were made self-consistent with spin–orbit coupling, with no atom moved.", "The crystal has an inversion, which with time reversal keeps every level twofold, so no band's spins are split.", "Coordinates of k are in the reciprocal axes of the conventional cell.", "The remaining notes are on the crystal's structure and ground state.", "In our tests on compounds of Rh, Ir, Pd, Pt or Au with oxygen or a halogen, the gap in r²SCAN+rVV10 was typically 30 to 50% narrower than HSE06's, which may itself be too wide."], "values": {"r²SCAN_gap_without_the_coupling_eV": 1.76, "r²SCAN_gap_with_the_coupling_eV": 1.71, "valence_top_at": "near k = (0.13, 0.8, 0.93)", "conduction_bottom_at": "near k = (0, 0.92, 0)", "valence_spin_splitting_meV": 0, "valence_spin_splitting_coefficient_α_eV_Å": 0, "conduction_spin_splitting_meV": 0, "conduction_spin_splitting_coefficient_α_eV_Å": 0}, "structure": {"origin_choice": 2, "cell": {"a": 7.282, "b": 10.23, "c": 21.11}, "sites": [["Rh", "16g", 0.125, 0.125, 0.0429], ["Br", "32h", 0.1173, 0.3676, 0.2112], ["Cl", "16e", 0.3459, 0.125, 0.125]], "relaxed_in": "r²SCAN+rVV10", "starting_structure": "a calculated one, made by putting other elements into a structure from the Materials Project or the Crystallography Open Database and relaxing it with the learned potential PET-OMat"}, "ground_state": {"method": "r²SCAN+rVV10", "program": "dft", "energy_above_hull_meV_per_atom": 0, "magnetic_order": "none"}, "notes_on_the_results": {"notes": ["Without the coupling, neither edge is a threefold level that lies clear of the other bands, so no split-off energy is given."]}, "run_times": {"this_property": ["r²SCAN single point, 2 runs (16 atoms): 13 s (32 k-points) and 13 s (96 k-points) on 4 vCPUs (AMD EPYC).", "r²SCAN single point with band energies, 3 runs (16 atoms, 32 k-points): from 9 s (bands at 50 k-points) to 13 s (bands at 54 k-points) on 16 vCPUs (AMD EPYC), summing to 32 s.", "r²SCAN single point with band energies, 2 runs (16 atoms, 32 k-points): 8 s (bands at 8 k-points) and 18 s (bands at 15 k-points) on 4 vCPUs (AMD EPYC).", "r²SCAN+SOC single point with band energies (16 atoms, 32 k-points, with a search for the band edges over many further k-points): 24 s on 16 vCPUs (AMD EPYC).", "Together these used 18 vCPU-minutes."]}}